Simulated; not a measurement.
{"formula": "PtGe", "space_group": "Pnma", "property": "relaxed structure and ground state", "method": {"name": "revPBE", "program": "dft", "in_general": "The crystal is relaxed with density functional theory in a plane-wave PAW code, using revPBE, a GGA functional, with spin. DFT starts from a learned potential's guess (PET-MAD or PET-OMat) where that lies near the starting structure, and from the starting structure too where the guess goes far. A few collinear magnetic orders are tried wherever a moment survives, and the relaxation keeps the starting symmetry unless such an order lowers it. All this is at 0 K, for perfectly ordered crystals, without zero-point energy, spin–orbit coupling, a Hubbard U or long-range dispersion forces."}, "structure": {"cell": {"a": 5.857, "b": 3.766, "c": 6.207}, "sites": [["Pt", "4c", 0.0028, 0.25, 0.193], ["Ge", "4c", 0.3131, 0.25, 0.912]], "relaxed_in": "revPBE", "starting_structure": "a measured one from the Crystallography Open Database", "before_relaxation": {"space_group": "Pnma", "cell": {"a": 5.719, "b": 3.697, "c": 6.084}, "sites": [["Pt", "4c", 0.0005, 0.25, 0.1908], ["Ge", "4c", 0.315, 0.25, 0.91]]}}, "values": {"volume_Å3_per_atom": 17.12, "density_g_per_cm3": 12.99, "formation_energy_eV_per_atom": -0.456, "band_gap_eV": 0.0, "magnetic_order": "none"}, "measured": ["Measured at an unlisted temperature: a = 5.719 Å, b = 3.697 Å and c = 6.084 Å (Graeber et al., Acta Crystallographica B 29, 1991, 1973; COD 2107071). The relaxed volume is 6.4% larger. In the measured cell, the relaxed fractional coordinates put every atom within 0.02 Å of its measured place."], "notes_on_the_results": {"notes": ["Relaxed PtGe: space group Pnma, 8 atoms in the primitive cell, 17.12 Å³ per atom, 12.99 g/cm³", "Neighbours: Pt has 6 Ge at 2.52 to 2.72 Å and 4 Pt (2 at 3.01 and 2 at 3.05 Å). Ge has 6 Pt at 2.52 to 2.72 Å. The shortest Ge–Ge distance is 3.09 Å.", "Formation energy: −0.456 eV per atom, from fcc Pt (space group Fm-3m) and Ge (space group Fd-3m).", "Magnetism: no moments. No lower state came from starting with parallel spins.", "Band gap (revPBE): none, so it is a metal. Its electrons could fill whole bands, but these overlap the next by at least 1.47 eV. The density of states at the Fermi level, averaged over about 0.1 eV, is 0.27 per eV per atom."]}, "run_times": {"this_calculation": ["revPBE single point, 5 runs (8 atoms): from 8 s to 12 s (both of those: 224 k-points, spin-polarised, light settings) on 4 vCPUs, summing to 51 s.", "revPBE relaxation (8 atoms, 300 k-points, 6 steps): 24 s on 4 vCPUs (Intel Xeon).", "revPBE relaxation (8 atoms, 648 k-points, 5 steps): 14 s on 16 vCPUs (Intel Xeon).", "revPBE single point with band energies (8 atoms, 320 k-points, bands at 289 k-points): 22 s on 4 vCPUs (Intel Xeon).", "Together these used 10 vCPU-minutes."]}}